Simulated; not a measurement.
{"formula": "ZnInGaO4", "crystal": "ordered InGaZnO4", "space_group": "R3m", "property": "how much a point defect lowers the lattice thermal conductivity", "of": {"defect": "Fe on In's site", "site": "3a (0, 0, 0.2153)", "charge": 0, "unpaired_electrons": 5, "guest's_distance_from_that_site_in_r²SCAN_Å": 0.03, "masses_amu": {"Fe": 55.8, "In": 114.8}, "1e20_per_cm3_as_percent_of_the_atoms": 0.12}, "series": ["Defects on In's site in ordered InGaZnO4, at a charge of 0, as scatterers of heat", "Fe on In's site in ordered InGaZnO4, at each charge, as a scatterer of heat", "Fe on In's site in different crystals, at a charge of 0, as a scatterer of heat"], "method": {"programs": "VASP 6.6.1 for the forces, phono3py 4.13 for three-phonon scattering and the Boltzmann equation, FourPhonon 1.3 for four-phonon scattering, and our own scripts for the sum over the three lowest branches, isotope scattering (by Tamura's formula), relaxations, force constants and T-matrix", "steps": ["The defect's spin and starting structure were taken from a separate search of ours in VASP, among several structures.", "It was relaxed in r²SCAN in supercells of 63 and 175 sites, and from r²SCAN's structure in HSE06 and in PBEsol in 63, each at that method's own lattice constants, with its spin held. Its distances and stretching constants are given for the large supercell in r²SCAN, and for the small one in the other two. ", "In each of those, force constants were calculated for the guest and its first neighbours, and for any far-moved or spin-bearing atoms and their neighbours, by moves of ±0.02 Å, with symmetry used for equivalent atoms. In r²SCAN's small supercell that was done for the nearest 14 atoms, out to about the second neighbours, and every method takes the outer ones' part from there. HSE06 and PBEsol take the change from the small supercell to the large one from r²SCAN. Further out, to about 9 Å, the change in the force constants comes from the defect's strain and the pure crystal's third-order constants.", "Each phonon's rate of scattering is the T-matrix's, which holds to all orders for one defect in an endless crystal (after Mingo and others, 2010). It's averaged over the defect's orientations, multiplied by the concentration, and added to the phonon's other rates. A rate that is given for a frequency is a weighted mean over the phonons within about 12% of it, each scaled to it as the fourth power (or within about 20% and as the square, for the pure crystal's). So near a sharp resonance it can be far from the rate at that very frequency. Mass and bonds interfere, so their separate parts don't add up to the whole. A resonance here is a frequency at which one scattering channel's phase shift rises through an odd multiple of π/2, where that channel scatters as strongly as it can. It may be sharp or very broad, and is counted only if the shift goes on by at least 0.1π before it falls back. The shifts are found with the crystal's spectrum smoothed over about 0.2% of its highest frequency, so a resonance that needs a sharper feature of that spectrum, such as a flat band's edge, isn't counted. In 200 tests on coarser grids of frequencies and wavevectors, 96% gave the same result within 3%. In the others the lowest resonance moved by up to 60%, or was found on only one grid.", "The pure crystal was relaxed in each method, at 0 K and with no thermal expansion. HSE06's was relaxed in r²SCAN with the hybrid's change in the forces and stress added, as found in a supercell of 63 atoms.", "Its harmonic force constants come from moving each atom by ±0.02 Å, in r²SCAN in a supercell of 224 atoms. HSE06's and PBEsol's are those, plus the method's own difference from r²SCAN in 63 atoms. Each supercell has one k-point, away from Γ, and a cutoff of 420 eV. The dipoles' long-range part has VASP's Born charges in PBEsol, and the electronic permittivity in r²SCAN from our DFT code. It's multiplied by 1.07 in HSE06 and 0.89 in PBEsol, as fitted to their distant force constants.", "Its third- and fourth-order constants were fitted to the forces in small, randomly shaken supercells, in r²SCAN and in PBEsol. HSE06 has no fit of its own. It takes r²SCAN's, with the third order multiplied by 0.97, the ratio of the two methods' cubic forces in one shaken supercell.", "The conductivity is the lattice's alone, with three-phonon, four-phonon and natural isotope scattering, and is a mean over directions unless one is named. Relaxation times were summed over a mesh of 4,761 wavevectors, except in the three lowest branches, which our own script summed over 6,000 distinct ones that crowd towards Γ. There the three- and four-phonon rates are interpolated, with the three-phonon ones near Γ calculated on meshes two and four times as fine. For longer waves than were calculated, both are taken to fall as the square of the frequency. What the full solution of the Boltzmann equation adds to the relaxation times' result was taken from a mesh of 729 wavevectors, and the tunnelling between branches was added."], "known_error": "This method missed our pass mark against measurements at 300 K. For 11 impurities that give few free carriers, r²SCAN's added thermal resistivity is typically off by a factor of 1.6, either way, where the mark was 1.5. The worst three are off by 2.5 to 3, and the conductivity itself typically by 22%. Of 21 pairs of their samples that differ clearly, 15 are in the right order. A twelfth impurity gave no result. No oxide is in that check. The change in the force constants is cut off beyond the nearest atoms, in every method alike. Against r²SCAN's own forces for a frozen sound wave, on ten dopants, that put the bonds' part of the scattering off by about 10% in the middle of the acoustic band, and by a typical factor of 1.5 (2.7 at worst) at the lowest frequencies tested, either way. Against published calculations of 12 defects, r²SCAN's added resistivity is within 40% for nine. For three shallow dopants it's about two to four times smaller than theirs, which we haven't explained."}, "results": {"r²SCAN": {"mean_conductivity_at_300_K_W_per_m_K": {"pure": 24.6, "1e17 per cm³": 24.6, "1e18 per cm³": 24.6, "1e19 per cm³": 24.5, "1e20 per cm³": 23.4, "1e21 per cm³": 18.3}, "defects_per_cm3_that_lower_it_by": {"a tenth": 2.4e+20, "half": "over 1e21"}, "with_1e20_defects_per_cm3": {"fall_at_300_K_percent": 4.9, "added_thermal_resistivity_at_300_K_m_K_per_kW": 2.1, "conductivity_at_300_K_with_part_of_the_scattering_W_per_m_K": {"the change of mass alone": 23.7, "the change of the bonds alone": 23.8}, "other_conductivities_W_per_m_K": {"across c, at 300 K": {"pure": 27.8, "with_defects": 26.4}, "along c, at 300 K": {"pure": 18.2, "with_defects": 17.6}, "at 200 K": {"pure": 43.5, "with_defects": 40.0}, "at 400 K": {"pure": 17.2, "with_defects": 16.6}, "at 600 K": {"pure": 10.6, "with_defects": 10.4}, "with boundaries that limit free paths to 20 nm, at 300 K": {"pure": 5.76, "with_defects": 5.53}, "with boundaries that limit free paths to 100 nm, at 300 K": {"pure": 10.4, "with_defects": 9.78}, "with boundaries that limit free paths to 1000 nm, at 300 K": {"pure": 17.0, "with_defects": 15.9}}, "below_which_half_of_the_heat_is_carried_by_relaxation_times_at_300_K": {"frequency_THz": {"pure": 1.7}, "free_path_nm": {"pure": 180}}, "mean_scattering_rates_of_phonons_at_300_K_per_ns": {"0.5 THz": {"by_the_defects": 0.0069, "by_their_mass_alone": 0.0041, "by_their_bonds_alone": 0.0027, "in_the_pure_crystal": 1.8}, "1 THz": {"by_the_defects": 0.11, "by_their_mass_alone": 0.063, "by_their_bonds_alone": 0.046, "in_the_pure_crystal": 8.0}, "1.5 THz": {"by_the_defects": 0.56, "by_their_mass_alone": 0.32, "by_their_bonds_alone": 0.25, "in_the_pure_crystal": 21}, "2 THz": {"by_the_defects": 1.4, "by_their_mass_alone": 0.74, "by_their_bonds_alone": 0.74, "in_the_pure_crystal": 37}, "3 THz": {"by_the_defects": 20, "by_their_mass_alone": 12, "by_their_bonds_alone": 17, "in_the_pure_crystal": 130}, "4 THz": {"by_the_defects": 16, "by_their_mass_alone": 14, "by_their_bonds_alone": 31, "in_the_pure_crystal": 170}}}, "lowest_resonance": {"frequency_THz": 3.3}, "the_guest's_neighbours": [{"to": "3 O", "distance_Å": 2.05, "stretching_constant_eV_per_Å2": 2.1}, {"to": "3 O", "distance_Å": 2.11, "stretching_constant_eV_per_Å2": 0.8}], "In's_neighbours_in_the_pure_crystal": [{"to": "6 O", "distance_Å": 2.19, "stretching_constant_eV_per_Å2": 4.3}], "principal_stiffnesses_against_moving_that_atom_alone_eV_per_Å2": {"Fe": [7.5, 12.8, 12.8], "In in the pure crystal": [10.3, 19.5, 19.5]}}, "HSE06": {"mean_conductivity_at_300_K_W_per_m_K": {"pure": 25.5, "1e17 per cm³": 25.5, "1e18 per cm³": 25.5, "1e19 per cm³": 25.3, "1e20 per cm³": 24.2, "1e21 per cm³": 19.0}, "defects_per_cm3_that_lower_it_by": {"a tenth": 2.4e+20, "half": "over 1e21"}, "with_1e20_defects_per_cm3": {"fall_at_300_K_percent": 4.9, "added_thermal_resistivity_at_300_K_m_K_per_kW": 2.0, "conductivity_at_300_K_with_part_of_the_scattering_W_per_m_K": {"the change of mass alone": 24.5, "the change of the bonds alone": 24.8}, "other_conductivities_W_per_m_K": {"across c, at 300 K": {"pure": 28.7, "with_defects": 27.2}, "along c, at 300 K": {"pure": 19.1, "with_defects": 18.4}, "at 200 K": {"pure": 44.8, "with_defects": 41.3}, "at 400 K": {"pure": 17.8, "with_defects": 17.1}, "at 600 K": {"pure": 11.0, "with_defects": 10.8}, "with boundaries that limit free paths to 20 nm, at 300 K": {"pure": 5.88, "with_defects": 5.63}, "with boundaries that limit free paths to 100 nm, at 300 K": {"pure": 10.7, "with_defects": 10.0}, "with boundaries that limit free paths to 1000 nm, at 300 K": {"pure": 17.4, "with_defects": 16.3}}, "below_which_half_of_the_heat_is_carried_by_relaxation_times_at_300_K": {"frequency_THz": {"pure": 1.7}, "free_path_nm": {"pure": 180}}, "mean_scattering_rates_of_phonons_at_300_K_per_ns": {"0.5 THz": {"by_the_defects": 0.006, "by_their_mass_alone": 0.0039, "by_their_bonds_alone": 0.0021, "in_the_pure_crystal": 1.7}, "1 THz": {"by_the_defects": 0.096, "by_their_mass_alone": 0.06, "by_their_bonds_alone": 0.036, "in_the_pure_crystal": 8.2}, "1.5 THz": {"by_the_defects": 0.5, "by_their_mass_alone": 0.32, "by_their_bonds_alone": 0.19, "in_the_pure_crystal": 20}, "2 THz": {"by_the_defects": 1.2, "by_their_mass_alone": 0.75, "by_their_bonds_alone": 0.56, "in_the_pure_crystal": 35}, "3 THz": {"by_the_defects": 18, "by_their_mass_alone": 11, "by_their_bonds_alone": 13, "in_the_pure_crystal": 120}, "4 THz": {"by_the_defects": 15, "by_their_mass_alone": 13, "by_their_bonds_alone": 24, "in_the_pure_crystal": 170}}}, "lowest_resonance": {"frequency_THz": 3.5}, "the_guest's_neighbours": [{"to": "3 O"}, {"to": "3 O", "distance_Å": 2.1, "stretching_constant_eV_per_Å2": 0.8}], "In's_neighbours_in_the_pure_crystal": [{"to": "6 O", "distance_Å": 2.19, "stretching_constant_eV_per_Å2": 4.1}], "principal_stiffnesses_against_moving_that_atom_alone_eV_per_Å2": {"Fe": [8.3, 13.5, 13.5], "In in the pure crystal": [10.3, 19.5, 19.5]}}, "PBEsol": {"mean_conductivity_at_300_K_W_per_m_K": {"pure": 23.3, "1e17 per cm³": 23.3, "1e18 per cm³": 23.3, "1e19 per cm³": 23.2, "1e20 per cm³": 22.1, "1e21 per cm³": 17.1}, "defects_per_cm3_that_lower_it_by": {"a tenth": 2.2e+20, "half": "over 1e21"}, "with_1e20_defects_per_cm3": {"fall_at_300_K_percent": 5.2, "added_thermal_resistivity_at_300_K_m_K_per_kW": 2.4, "conductivity_at_300_K_with_part_of_the_scattering_W_per_m_K": {"the change of mass alone": 22.4, "the change of the bonds alone": 22.1}, "other_conductivities_W_per_m_K": {"across c, at 300 K": {"pure": 26.2, "with_defects": 24.7}, "along c, at 300 K": {"pure": 17.5, "with_defects": 16.8}, "at 200 K": {"pure": 41.0, "with_defects": 37.6}, "at 400 K": {"pure": 16.3, "with_defects": 15.7}, "at 600 K": {"pure": 10.2, "with_defects": 9.94}, "with boundaries that limit free paths to 20 nm, at 300 K": {"pure": 5.48, "with_defects": 5.25}, "with boundaries that limit free paths to 100 nm, at 300 K": {"pure": 9.81, "with_defects": 9.23}, "with boundaries that limit free paths to 1000 nm, at 300 K": {"pure": 16.0, "with_defects": 15.0}}, "below_which_half_of_the_heat_is_carried_by_relaxation_times_at_300_K": {"free_path_nm": {"pure": 190}}, "mean_scattering_rates_of_phonons_at_300_K_per_ns": {"0.5 THz": {"by_the_defects": 0.0089, "by_their_mass_alone": 0.0045, "by_their_bonds_alone": 0.0044}, "1 THz": {"by_the_defects": 0.14, "by_their_mass_alone": 0.069, "by_their_bonds_alone": 0.074, "in_the_pure_crystal": 8.4}, "1.5 THz": {"by_the_defects": 0.69, "by_their_mass_alone": 0.35, "by_their_bonds_alone": 0.39, "in_the_pure_crystal": 22}, "2 THz": {"by_the_defects": 1.8, "by_their_mass_alone": 0.82, "in_the_pure_crystal": 40}, "3 THz": {"by_the_defects": 21, "by_their_mass_alone": 11, "by_their_bonds_alone": 18, "in_the_pure_crystal": 120}, "4 THz": {"by_the_defects": 17, "by_their_mass_alone": 17, "by_their_bonds_alone": 35, "in_the_pure_crystal": 190}}}, "lowest_resonance": {"frequency_THz": 3.0}, "the_guest's_neighbours": [{"to": "3 O"}, {"to": "2 O", "distance_Å": 2.12, "stretching_constant_eV_per_Å2": 0.3}, {"to": "1 O", "distance_Å": 2.13, "stretching_constant_eV_per_Å2": 0.3}], "In's_neighbours_in_the_pure_crystal": [{"to": "6 O", "distance_Å": 2.19, "stretching_constant_eV_per_Å2": 4.1}], "principal_stiffnesses_against_moving_that_atom_alone_eV_per_Å2": {"Fe": [6.2, 11.5, 11.5], "In in the pure crystal": [9.7, 18.4, 18.4]}}}, "structure": {"host": {"cell_in_Å": {"r²SCAN": {"a": 3.317, "c": 25.809}, "HSE06": {"a": 3.313, "c": 25.837}, "PBEsol": {"a": 3.317, "c": 25.791}}, "sites_in_r²SCAN": [["Zn", "3a", 0.0, 0.0, -0.0004], ["In", "3a", 0.0, 0.0, 0.2153], ["Ga", "3a", 0.0, 0.0, 0.4313], ["O", "3a", 0.0, 0.0, 0.0973], ["O", "3a", 0.0, 0.0, 0.3548], ["O", "3a", 0.0, 0.0, 0.507], ["O", "3a", 0.0, 0.0, 0.9232]], "starting_structure": "a calculated one from the Materials Project"}, "the_guest's_place_in_r²SCAN_as_fractions_of_the_cell": [0.0, 0.0, 0.216], "nearby_atoms_in_r²SCAN_in_Å_from_the_guest_with_x_along_a_and_y_in_the_plane_of_a_and_b": [["Fe", 0.0, 0.0, 0.0], ["O", -1.55, 0.9, 1.0], ["O", 0.0, -1.79, 1.0], ["O", 1.55, 0.9, 1.0], ["O", -1.56, -0.9, -1.09], ["O", 0.0, 1.8, -1.09], ["O", 1.56, -0.9, -1.09], ["O", 0.0, 0.0, -3.16], ["In", 1.64, -2.84, -0.04], ["In", 1.64, 2.84, -0.04], ["In", -1.64, 2.84, -0.04], ["In", 3.28, 0.0, -0.04], ["In", -3.28, 0.0, -0.04], ["In", -1.64, -2.84, -0.04]]}, "notes": {"on all the methods": ["These values are for this defect alone, spread at random, with no clusters or precipitates. The higher concentrations may be far more than the crystal can dissolve.", "Scattering by the defect's spin, or by its hopping between equivalent distortions, is left out.", "Spin–orbit coupling is left out.", "In r²SCAN, the added resistivity at 1e20 per cm³ changes by 0.14% without the finest mesh of wavevectors, by relaxation times, and by 8.1% if the second neighbours' own force constants come from the strain alone.", "The real material's atoms are disordered, which scatters phonons strongly. This ordered model conducts much better, so a defect lowers its conductivity by a larger share.", "The pure crystal's own force constants and scattering rates were calculated once beforehand, in 1,491 core-hours, which the runs below leave out."]}, "run_times": ["r²SCAN relaxation in VASP, 2 runs (63 atoms): 624 to 1,618 s each on 16 vCPUs (AMD EPYC).", "r²SCAN force constants in VASP, 3 runs (63 atoms): 1,255 to 2,778 s each on 16 vCPUs (AMD EPYC, Intel Xeon).", "the change in the force constants, and the supercell's stability, 4 runs: 1 to 2 s each on 4 vCPUs (AMD EPYC, Intel Xeon).", "r²SCAN relaxation in VASP (175 atoms): 3,667 s on 32 vCPUs (AMD EPYC).", "r²SCAN force constants in VASP, 3 runs (175 atoms): 5,863 to 11,668 s each on 32 vCPUs (AMD EPYC, Intel Xeon).", "the T-matrix, and the Boltzmann equation in phono3py, 3 runs: 187 to 198 s each on 16 vCPUs (Intel Xeon).", "the scattering's phase shifts, for any resonances, 3 runs: 81 to 83 s each on 16 vCPUs (AMD EPYC, Intel Xeon).", "HSE06 relaxation in VASP (63 atoms): 1,152 s on 32 vCPUs (AMD EPYC).", "HSE06 single point, with the orbitals' phases, in VASP (63 atoms): 814 s on 32 vCPUs (AMD EPYC).", "HSE06 force constants in VASP, 3 runs (63 atoms): 2,366 to 6,351 s each on 32 vCPUs (AMD EPYC).", "PBEsol relaxation in VASP (63 atoms): 384 s on 16 vCPUs (AMD EPYC).", "PBEsol force constants in VASP (63 atoms): 1,510 s on 16 vCPUs (Intel Xeon)."]}